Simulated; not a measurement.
{"formula": "Ta2Ir2AlSb", "space_group": "I-42d", "property": "band gap", "method": {"name": "HSE06, without phonons or spin–orbit coupling, but for the values that name the coupling", "program": "dft", "known_error": "In our tests on nine compounds of Pd, Pt or Ir without moments, none an oxide, fluoride or chloride, HSE06 missed the measured gap by 0.3 eV on average, either way."}, "notes": ["In our tests on eight semiconductors of Ru or Ir, HSE06's gaps were 0.3 eV wider than measured on average, and r²SCAN's were the nearer in six.", "The change that spin–orbit coupling makes to the gap is from HSE06 made self-consistent with it."], "values": {"band_gap_eV": 1.24, "gap_type": "direct", "valence_top_at": "Γ", "conduction_bottom_at": "Γ", "least_direct_gap_eV": 1.24, "band_gap_with_spin_orbit_eV": 1.19, "least_direct_gap_with_spin_orbit_eV": 1.19}, "structure": {"cell": {"a": 6.105, "c": 12.215}, "sites": [["Ta", "8c", 0, 0, 0.245], ["Ir", "8d", 0.2427, 0.25, 0.125], ["Al", "4a", 0, 0, 0], ["Sb", "4b", 0, 0, 0.5]], "relaxed_in": "r²SCAN", "starting_structure": "a calculated one from the Open Quantum Materials Database"}, "ground_state": {"method": "r²SCAN", "program": "dft", "energy_above_hull_meV_per_atom": 0, "band_gap_eV": 0.81, "band_gap_with_spin_orbit_eV": 0.76, "magnetic_order": "none"}, "run_times": {"this_property": ["HSE06 single point with band energies (12 atoms, 75 k-points, bands at 5 k-points): 43 s on 16 vCPUs (AMD EPYC).", "HSE06 single point (12 atoms, 16 k-points): 9 s on 16 vCPUs (AMD EPYC).", "HSE06+SOC single point (12 atoms, 16 k-points): 66 s on 16 vCPUs (AMD EPYC).", "Together these used 31 vCPU-minutes."]}}